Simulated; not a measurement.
{"subject": "A step of wet etching: the Ge–Si bond of Ge(OH)₂F–SiH₃, attacked in water by H₂O₂, as an oxidant, with 3 further water molecules", "context": "The cluster is a free molecule that stands for one site of SiGe, with no lattice to hold it. The etchant is met in peroxide baths. Clusters and etchants are crossed systematically, so this needn't be a workable etch, and one step's rate isn't a film's etch rate.", "cluster_smiles": "[OH][Ge:1]([OH])([F])[SiH3:2]", "etchant_smiles": "[OH:3][OH:4]", "numbered_atoms": "1 is the centre, 2 leaves it, and 3 or an atom like it attacks, and parts from 4. Protons on N, O, S and halogens are free to move, so the names are of the starting forms.", "total_charge": 0, "method": {"search": "A learned potential (OrbMol-v2), with a correction for the solvent that we fitted to DFT, searched at random for the complexes, intermediates and saddles, with protons passing directly or by way of the other molecules. It kept only paths on which the named etchant breaks the named bond, though a water may bind the centre too, and which leave the cluster's other bonds whole. So an attack by another of the molecules, on another bond or on a capping group may be faster. Most of that search ran on a quicker network that we taught to copy the potential, which then refined the lowest. A further search sought only a 1,2-shift, in which the oxidant's O binds one end of the bond, and the other end moves on to it as the oxidant splits. All structures are closed shells, so no path by way of radicals, or of the solid's own electrons and holes, was searched.", "structures_and_vibrations": "B3LYP-D4 in PySCF, in a C-PCM continuum of water with SMD's radii (but at least 2 Å for metals), then converged the lowest candidates, followed each saddle downhill to both its ends by relaxations in short steps, and gave the vibrations, by differences of its forces. Its basis is def2-SVP on H to F, and def2-TZVP on heavier atoms without the main groups' f functions, with diffuse functions on N, chalcogens and halogens. Every structure, vibration and energy here is from DFT or beyond. ", "energies": "Final energies are single points by PySCF, in the def2-TZVPD basis with density fitting, in SMD's continuum of water at 25 °C, with SMD18's radii for Br and I and at least 2 Å for each metal. Elements past Kr have def2's scalar-relativistic core potentials, and there is no other relativity, no spin–orbit coupling and no counterpoise correction. The second continuum is C-PCM, with 1.2 times the van der Waals radii (1.32 Å for H, and at least 2.4 Å for metals) and no surface tensions. The values in a vacuum are on the same structures. There most ions with two or more negative charges don't bind their last electrons, which only the basis holds in. CCSD(T) is a composite estimate of its basis limit in a vacuum, with ωB97M-V's solvation energy added: Hartree–Fock in quadruple zeta, MP2's correlation extrapolated from triple and quadruple zeta (both by PySCF), and Psi4's DLPNO-CCSD(T) less its local MP2 in triple zeta, with its normal cut-offs, but for a tight one on pairs and looser ones on triples. The bases are jun-cc-pV(n+d)Z for H, B to F and Al to Cl, cc-pwCVnZ for the d block, and aug-cc-pwCVnZ less its highest diffuse shell for the heavier p block, with core potentials from Cu on. The d block's outer cores and the heavier p block's d shells are correlated, and other cores are frozen. On 14 small reactions of ours, the local approximation was 0.014 eV (0.6% of their mean size) from canonical CCSD(T) on average, and at most 0.04 eV (3%), and bound every complex a little too weakly.", "charges_and_bond_orders": "Charges, Wiberg's bond orders (both in intrinsic atomic orbitals) and frontier levels are ωB97M-V's in SMD. Atoms are numbered by their lines in that point's own structure, and angles are in degrees.", "free_energies": "A free energy adds to each method's energy the zero-point and thermal terms of a rigid rotor and harmonic oscillator, with Grimme's free-rotor entropy for soft modes, at 1 mol/L. Each state is the lowest arrangement that was found for it, with no symmetry number or entropy of conformers, so values are for one bond. Changes of conformer and of hydrogen bonds, the moves of protons away from an intermediate's centre or within the reactants' and products' complexes, and a metal's uptake of water are all taken to be fast.", "barriers_and_rates": "The barrier is the largest rise in free energy along the path, from the separate reactants, their complex, or any intermediate that is reached before that rise's top. B3LYP-D4, with estimated thermal terms, judges which minima off the path are so reached. But where such a minimum seemed deep enough to raise the barrier, and its way in lay within about 30 kJ/mol of that top, ωB97M-V at 25 °C settles it for all methods. Every method's barrier is along the path that is lowest by ωB97M-V, which needn't be its own lowest. Rates are Eyring's, with no tunnelling or recrossing. The continuum is that of pure water at 25 °C at every temperature, which is a rough stand-in for a hot or concentrated bath, and its own entropy is counted in the energy. Bringing molecules together costs a gas's entropy here, so a barrier from the separate reactants probably grows too fast with temperature, by roughly 15 kJ/mol in 100 K, and these rates give no reliable activation energy."}, "known_errors": "These calculations missed their check against measurements, in every method. On 31 measured rates of molecules in water, ωB97M-V's barriers are 13 kJ/mol (17%) off on average, which is over a hundredfold in rate. It orders 49 of 53 clearly different pairs of molecules' rates rightly, but its differences are about as far off as the measured ones are large. Against 19 etch rates of Si, Ge and their compounds, each taken as one site's barrier, it's 27 kJ/mol (30%) off, and orders only 16 of 21 clear pairs rightly, so it doesn't predict selectivities. Its 22 activation energies are 30 kJ/mol (51%) too low on average. No molecule tested an oxidation, fluoride's attack on Si, or any bond of Si or Ge but Si–O, and nothing tested HfO₂, ZrO₂, a low-k film or any III–V compound but AlN. For bonds of Ge, ωB97M-V rightly makes SiGe slower than Si in TMAH, but with a barrier 40 kJ/mol (46%) too high. That of Ge in H₂O₂ is 57 (83%) too high, which wrongly makes it slower than Si there, though it really etches far faster. In our oxidations by peroxides, ωB97M-V is on average 14 kJ/mol (about 12% of the barrier) above CCSD(T) at 100 highest saddles whose O–O is over 1.7 Å, by up to 49, but on average level with it at 292 shorter ones. So a barrier with a long O–O is probably too high, and its choice between two mechanisms with unlike O–O lengths is unreliable. The products' complex is the lowest oxidised form that was found, which may lie further steps beyond the last saddle. In our own tests, three new searches in place of the one, with an earlier and less thorough way of following them up, moved 102 barriers by 4 kJ/mol (6%) on average, 13 of them by over 10, and by at most 26. Converging and vibrating the structures again in a triple-zeta basis on every atom moved 21 smaller cases' barriers by 1.2 kJ/mol (1.4%) on average, and by at most 4. The forces leave out the grid's response. Adding it, on a finer grid, moved 34 structures' free energies by 0.3 kJ/mol on average (0.4% of a typical barrier), and by at most 3.", "separate_reactants": {"about": "The zero of every level is the cluster alone at 1 mol/L, and the etchant together with its waters at 1 mol/L, each in the continuum.", "cluster": {"centre": "Ge2", "centre's_charge": 1.39, "centre's_neighbours": [{"atoms": "Ge2–Si5", "group": "SiH₃, which leaves", "length_ang": 2.399, "bond_order": 0.9, "charge": 0.44}, {"atoms": "Ge2–O1", "group": "OH", "length_ang": 1.786, "bond_order": 0.79, "charge": -0.87, "hydrogen_bonds_accepted": 0, "angle_from_the_leaving_atom": 120}, {"atoms": "Ge2–O3", "group": "OH", "length_ang": 1.786, "bond_order": 0.79, "charge": -0.87, "hydrogen_bonds_accepted": 0, "angle_from_the_leaving_atom": 120}, {"atoms": "Ge2–F4", "group": "F", "length_ang": 1.798, "bond_order": 0.58, "charge": -0.6, "hydrogen_bonds_accepted": 0, "angle_from_the_leaving_atom": 108}], "highest_filled_eV": -10.649, "lowest_empty_eV": 0.698}, "etchant_with_its_waters": {"molecules": "H₂O₂ + 3 H₂O", "highest_filled_eV": -10.452}}, "mechanism": "oxidation in several steps", "lowest_path_found": [{"point": "the reactants' complex", "molecules": "GeSiH₅O₂F + H₂O₂ + 3 H₂O", "free_energy_at_25_C_kJ_per_mol": {"ωB97M-V": 22.0, "PBE0-D3(BJ)": 16.8, "r²SCAN-D4": 15.2, "LC-ωPBE-D3(BJ)": 22.5, "ωB97M-V in C-PCM": 21.1}, "energy_without_thermal_terms_by_ωB97M-V_kJ_per_mol": -37.2, "centre": "Ge2", "centre's_charge": 1.39, "centre's_neighbours": [{"atoms": "Ge2–Si5", "group": "SiH₃, which leaves", "length_ang": 2.398, "bond_order": 0.9, "charge": 0.43}, {"atoms": "Ge2–O1", "group": "OH", "length_ang": 1.78, "bond_order": 0.79, "charge": -0.84, "hydrogen_bonds_accepted": 1, "angle_from_the_leaving_atom": 120}, {"atoms": "Ge2–O3", "group": "OH", "length_ang": 1.799, "bond_order": 0.75, "charge": -0.84, "hydrogen_bonds_accepted": 1, "angle_from_the_leaving_atom": 118}, {"atoms": "Ge2–F4", "group": "F", "length_ang": 1.794, "bond_order": 0.6, "charge": -0.59, "hydrogen_bonds_accepted": 0, "angle_from_the_leaving_atom": 110}]}, {"point": "held point 1", "what": "No lower saddle was found for this part, in which Si5–O10 forms. In its place this is the structure relaxed with Si5–O10 held apart, from which DFT falls to the bonded side when it's let go.", "force_left_on_that_bond_eV_per_ang": 0.04, "free_energy_at_25_C_kJ_per_mol": {"ωB97M-V": 31.7, "PBE0-D3(BJ)": 33.2, "r²SCAN-D4": 31.8, "LC-ωPBE-D3(BJ)": 34.1, "ωB97M-V in C-PCM": 34.9}, "energy_without_thermal_terms_by_ωB97M-V_kJ_per_mol": -13.7, "centre": "Ge2", "centre's_charge": 1.36, "centre's_neighbours": [{"atoms": "Ge2–Si5", "group": "SiH₃, which leaves", "length_ang": 2.4, "bond_order": 0.9, "charge": 0.47}, {"atoms": "Ge2–O1", "group": "OH", "length_ang": 1.775, "bond_order": 0.84, "charge": -0.88, "hydrogen_bonds_accepted": 0, "angle_from_the_leaving_atom": 117}, {"atoms": "Ge2–O3", "group": "OH", "length_ang": 1.802, "bond_order": 0.75, "charge": -0.83, "hydrogen_bonds_accepted": 1, "angle_from_the_leaving_atom": 120}, {"atoms": "Ge2–F4", "group": "F", "length_ang": 1.816, "bond_order": 0.56, "charge": -0.58, "hydrogen_bonds_accepted": 1, "angle_from_the_leaving_atom": 109}], "other_changing_bonds": [{"atoms": "Si5–O10", "length_ang": 3.369, "bond_order": 0}]}, {"point": "intermediate 1", "what": "an intermediate with the bond whole", "molecules": "GeSiH₇O₃F + H₂O₂ + 2 H₂O", "free_energy_at_25_C_kJ_per_mol": {"ωB97M-V": 28.8, "PBE0-D3(BJ)": 32.4, "r²SCAN-D4": 29.5, "LC-ωPBE-D3(BJ)": 40.8, "ωB97M-V in C-PCM": 28.9}, "energy_without_thermal_terms_by_ωB97M-V_kJ_per_mol": -26.7, "centre": "Ge2", "centre's_charge": 1.15, "centre's_neighbours": [{"atoms": "Ge2–Si5", "group": "SiH₃(O), which leaves", "length_ang": 2.602, "bond_order": 0.65, "charge": 0.7}, {"atoms": "Ge2–O1", "group": "OH", "length_ang": 1.813, "bond_order": 0.79, "charge": -0.9, "hydrogen_bonds_accepted": 0, "angle_from_the_leaving_atom": 122}, {"atoms": "Ge2–O3", "group": "OH", "length_ang": 1.85, "bond_order": 0.7, "charge": -0.84, "hydrogen_bonds_accepted": 1, "angle_from_the_leaving_atom": 123}, {"atoms": "Ge2–F4", "group": "F", "length_ang": 1.871, "bond_order": 0.52, "charge": -0.6, "hydrogen_bonds_accepted": 1, "angle_from_the_leaving_atom": 112}]}, {"point": "saddle 1", "what": "Between the two ends of its descents, Ge2–Si5 breaks and H23 moves from O10 to O9.", "unstable_mode_per_cm": "400i", "that_mode_mostly_changes": ["O9–H23", "O10–H23"], "free_energy_at_25_C_kJ_per_mol": {"ωB97M-V": 35.2, "PBE0-D3(BJ)": 40.3, "r²SCAN-D4": 35.7, "LC-ωPBE-D3(BJ)": 51.9, "ωB97M-V in C-PCM": 41.8}, "energy_without_thermal_terms_by_ωB97M-V_kJ_per_mol": -14.6, "centre": "Ge2", "centre's_charge": 1.01, "centre's_neighbours": [{"atoms": "Ge2–Si5", "group": "SiH₃(O), which leaves", "length_ang": 2.911, "bond_order": 0.39, "charge": 0.83}, {"atoms": "Ge2–O1", "group": "OH", "length_ang": 1.888, "bond_order": 0.66, "charge": -0.86, "hydrogen_bonds_accepted": 1, "angle_from_the_leaving_atom": 113}, {"atoms": "Ge2–O3", "group": "OH", "length_ang": 1.859, "bond_order": 0.72, "charge": -0.92, "hydrogen_bonds_accepted": 0, "angle_from_the_leaving_atom": 126}, {"atoms": "Ge2–F4", "group": "F", "length_ang": 1.873, "bond_order": 0.54, "charge": -0.65, "hydrogen_bonds_accepted": 0, "angle_from_the_leaving_atom": 127}], "other_changing_bonds": [{"atoms": "O9–H23", "length_ang": 1.26, "bond_order": 0.37}, {"atoms": "O10–H23", "length_ang": 1.161, "bond_order": 0.46}]}, {"point": "intermediate 2", "what": "an intermediate with the bond broken and nothing in its place", "molecules": "GeH₂O₂F⁻ + SiH₄O + H₂O₂ + H₃O⁺ + H₂O", "free_energy_at_25_C_kJ_per_mol": {"ωB97M-V": -22.3, "PBE0-D3(BJ)": -13.3, "r²SCAN-D4": -24.6, "LC-ωPBE-D3(BJ)": 7.3, "ωB97M-V in C-PCM": -24.1}, "energy_without_thermal_terms_by_ωB97M-V_kJ_per_mol": -86.9, "centre": "Ge2", "centre's_charge": 0.89, "centre's_neighbours": [{"atoms": "Ge2–Si5", "group": "SiH₃(O), which leaves", "length_ang": 4.971, "bond_order": 0, "charge": 1.03}, {"atoms": "Ge2–O1", "group": "OH", "length_ang": 1.898, "bond_order": 0.69, "charge": -0.85, "hydrogen_bonds_accepted": 1, "angle_from_the_leaving_atom": 52}, {"atoms": "Ge2–O3", "group": "OH", "length_ang": 1.946, "bond_order": 0.61, "charge": -0.78, "hydrogen_bonds_accepted": 2, "angle_from_the_leaving_atom": 83}, {"atoms": "Ge2–F4", "group": "F", "length_ang": 1.929, "bond_order": 0.5, "charge": -0.6, "hydrogen_bonds_accepted": 1, "angle_from_the_leaving_atom": 42}]}, {"point": "saddle 2", "what": "Between the two ends of its descents, H20 moves from O9 to O3.", "unstable_mode_per_cm": "604i", "that_mode_mostly_changes": ["O9–H20", "O3–H20"], "free_energy_at_25_C_kJ_per_mol": {"ωB97M-V": -27.9, "PBE0-D3(BJ)": -16.0, "r²SCAN-D4": -28.6, "LC-ωPBE-D3(BJ)": 2.8, "ωB97M-V in C-PCM": -29.7}, "energy_without_thermal_terms_by_ωB97M-V_kJ_per_mol": -88.3, "note": "By ωB97M-V, with the thermal terms, it lies under a neighbouring minimum, and so is no barrier from that side.", "centre": "Ge2", "centre's_charge": 0.92, "centre's_neighbours": [{"atoms": "Ge2–Si5", "group": "SiH₃(O), which leaves", "length_ang": 4.525, "bond_order": 0, "charge": 1.02}, {"atoms": "Ge2–O1", "group": "OH", "length_ang": 1.887, "bond_order": 0.71, "charge": -0.82, "hydrogen_bonds_accepted": 1, "angle_from_the_leaving_atom": 39}, {"atoms": "Ge2–O3", "group": "OH₂", "length_ang": 2.004, "bond_order": 0.54, "charge": -0.72, "hydrogen_bonds_accepted": 1, "angle_from_the_leaving_atom": 83}, {"atoms": "Ge2–F4", "group": "F", "length_ang": 1.912, "bond_order": 0.52, "charge": -0.6, "hydrogen_bonds_accepted": 1, "angle_from_the_leaving_atom": 54}], "other_changing_bonds": [{"atoms": "O3–H20", "length_ang": 1.202, "bond_order": 0.43}, {"atoms": "O9–H20", "length_ang": 1.219, "bond_order": 0.41}]}, {"point": "intermediate 3", "what": "an intermediate with the bond broken and nothing in its place", "molecules": "GeH₃O₂F + SiH₄O + H₂O₂ + 2 H₂O", "free_energy_at_25_C_kJ_per_mol": {"ωB97M-V": -40.7, "PBE0-D3(BJ)": -25.2, "r²SCAN-D4": -33.5, "LC-ωPBE-D3(BJ)": -6.2, "ωB97M-V in C-PCM": -45.8}, "energy_without_thermal_terms_by_ωB97M-V_kJ_per_mol": -101.8, "centre": "Ge2", "centre's_charge": 0.94, "centre's_neighbours": [{"atoms": "Ge2–Si5", "group": "SiH₃(O), which leaves", "length_ang": 5.449, "bond_order": 0, "charge": 1.04}, {"atoms": "Ge2–O1", "group": "OH₂", "length_ang": 2.068, "bond_order": 0.47, "charge": -0.7, "hydrogen_bonds_accepted": 0, "angle_from_the_leaving_atom": 76}, {"atoms": "Ge2–O3", "group": "OH", "length_ang": 1.879, "bond_order": 0.72, "charge": -0.84, "hydrogen_bonds_accepted": 1, "angle_from_the_leaving_atom": 23}, {"atoms": "Ge2–F4", "group": "F", "length_ang": 1.89, "bond_order": 0.55, "charge": -0.59, "hydrogen_bonds_accepted": 1, "angle_from_the_leaving_atom": 73}]}, {"point": "saddle 3", "what": "Between the two ends of its descents, Ge2–O7 forms, O6–O7 breaks, H11 moves from O8 to O6, H12 moves from O3 to O10 and H22 moves from O10 to O8.", "unstable_mode_per_cm": "485i", "that_mode_mostly_changes": ["O6–O7", "Ge2–O7"], "free_energy_at_25_C_kJ_per_mol": {"ωB97M-V": 54.8, "PBE0-D3(BJ)": 47.7, "r²SCAN-D4": 7.2, "LC-ωPBE-D3(BJ)": 100.4, "ωB97M-V in C-PCM": 51.2}, "energy_without_thermal_terms_by_ωB97M-V_kJ_per_mol": 1.0, "centre": "Ge2", "centre's_charge": 1.05, "centre's_neighbours": [{"atoms": "Ge2–Si5", "group": "SiH₃(O), which leaves", "length_ang": 6.36, "bond_order": 0, "charge": 1.03}, {"atoms": "Ge2–O1", "group": "OH", "length_ang": 1.845, "bond_order": 0.74, "charge": -0.91, "hydrogen_bonds_accepted": 0, "angle_from_the_leaving_atom": 103}, {"atoms": "Ge2–O3", "group": "OH₂", "length_ang": 2.001, "bond_order": 0.48, "charge": -0.7, "hydrogen_bonds_accepted": 0, "angle_from_the_leaving_atom": 51}, {"atoms": "Ge2–F4", "group": "F", "length_ang": 1.85, "bond_order": 0.55, "charge": -0.64, "hydrogen_bonds_accepted": 0, "angle_from_the_leaving_atom": 135}, {"atoms": "Ge2–O7", "group": "OH(O)", "length_ang": 2.318, "bond_order": 0.35, "charge": -0.43, "hydrogen_bonds_accepted": 0, "angle_from_the_leaving_atom": 39}], "other_changing_bonds": [{"atoms": "O6–O7", "length_ang": 1.686, "bond_order": 0.73}]}, {"point": "the products' complex", "molecules": "GeSiH₅O₃F + 4 H₂O", "free_energy_at_25_C_kJ_per_mol": {"ωB97M-V": -416.8, "PBE0-D3(BJ)": -404.7, "r²SCAN-D4": -417.1, "LC-ωPBE-D3(BJ)": -413.9, "ωB97M-V in C-PCM": -422.9}, "energy_without_thermal_terms_by_ωB97M-V_kJ_per_mol": -479.5, "centre": "Ge2", "centre's_charge": 1.85, "centre's_neighbours": [{"atoms": "Ge2–Si5", "group": "SiH₃(O), which leaves", "length_ang": 3.205, "bond_order": 0, "charge": 1.04}, {"atoms": "Ge2–O1", "group": "OH", "length_ang": 1.758, "bond_order": 0.81, "charge": -0.85, "hydrogen_bonds_accepted": 1}, {"atoms": "Ge2–O3", "group": "OH", "length_ang": 1.751, "bond_order": 0.83, "charge": -0.88, "hydrogen_bonds_accepted": 0}, {"atoms": "Ge2–F4", "group": "F", "length_ang": 1.758, "bond_order": 0.63, "charge": -0.57, "hydrogen_bonds_accepted": 0}, {"atoms": "Ge2–O6", "group": "O(Si)", "length_ang": 1.752, "bond_order": 0.76, "charge": -0.97, "hydrogen_bonds_accepted": 0}]}], "barrier": {"at_25_C_kJ_per_mol": {"ωB97M-V": 95.5, "PBE0-D3(BJ)": 72.9, "r²SCAN-D4": 40.7, "LC-ωPBE-D3(BJ)": 106.5, "ωB97M-V in C-PCM": 97.0}, "range_over_the_methods_kJ_per_mol": 65.8, "that_range_as_percent_of_ωB97M-V's_barrier": 69, "by_ωB97M-V_it_runs": "from intermediate 3 to saddle 3", "its_parts_by_ωB97M-V_kJ_per_mol": {"energy_in_a_vacuum": 147.6, "the_continuum": -44.8, "zero_point_energy": -9.2, "thermal_enthalpy": 1.0, "minus_T_times_entropy": 0.9}, "the_same_rise_by_the_structures'_B3LYP-D4_kJ_per_mol": 76.7}, "rates": [{"celsius": 25, "barrier_by_ωB97M-V_kJ_per_mol": 95.5, "log10_of_the_rate_per_second_with_1_mol_per_L_of_etchant": {"ωB97M-V": -3.9, "PBE0-D3(BJ)": 0.0, "r²SCAN-D4": 5.7, "LC-ωPBE-D3(BJ)": -5.9, "ωB97M-V in C-PCM": -4.2}, "log10_of_the_dilute_rate_constant_from_the_separate_reactants_by_ωB97M-V_L_per_mol_s": 3.2}, {"celsius": 80, "barrier_by_ωB97M-V_kJ_per_mol": 95.7, "log10_of_the_rate_per_second_with_1_mol_per_L_of_etchant": {"ωB97M-V": -1.3, "PBE0-D3(BJ)": 2.0, "r²SCAN-D4": 6.1, "LC-ωPBE-D3(BJ)": -3.5, "ωB97M-V in C-PCM": -1.5}}], "net_reaction": {"about": "That bond's reaction with the neutral reagent, between separate molecules in the continuum with no explicit water, each at 1 mol/L but for water, which is pure. The path's own products may differ from these, as by taking up water. Against eight measured equilibria, ωB97M-V's net reactions are 28 kJ/mol (109%) too favourable for the four in which HF replaces a borate's OH, and 6 (47%) off on average for the rest.", "smiles": "OO + [OH][Ge]([OH])([F])[SiH3] >> O + [OH][Ge]([OH])([F])[O][SiH3]", "free_energy_at_25_C_kJ_per_mol": {"ωB97M-V": -431.0, "PBE0-D3(BJ)": -412.2, "r²SCAN-D4": -423.6, "LC-ωPBE-D3(BJ)": -428.2, "CCSD(T)": -441.6, "ωB97M-V in C-PCM": -433.4}, "energy_without_thermal_terms_by_ωB97M-V_kJ_per_mol": -443.6}, "other_saddles_or_held_points": {"about": "These are the structures' own B3LYP-D4 energies, with no thermal terms, above the reactants' complex. None is on the paths above.", "list": [{"between": ["the products' complex", "an intermediate with the bond broken and nothing in its place"], "is_a_saddle": true, "energy_kJ_per_mol": 15.9, "changing_bonds_ang": ["Ge–O 2.34", "O–O 1.65", "O–H 1.55", "O–H 1.02"]}]}, "starts_in_the_search": 17265, "series": ["Ge–SiH₃, with OH or F on the centre, in which what changes is the number of F groups on the centre", "Ge(OH)₂F–SiH₃ with each etchant"], "structures_ang": {"the separate cluster": ["O 2.131 -0.605 -0.265", "Ge 0.575 0.256 -0.428", "O 1.147 1.914 -0.097", "F 0.268 0.257 -2.200", "Si -1.381 -0.589 0.675", "H 2.027 -1.571 -0.254", "H 0.423 2.560 -0.043", "H -1.614 -1.950 0.143", "H -1.088 -0.604 2.125", "H -2.489 0.333 0.343"], "the reactants' complex": ["O 1.686 -0.446 0.333", "Ge 0.614 0.061 1.661", "O -0.052 -1.534 2.160", "F 1.735 0.470 3.002", "Si -0.932 1.861 1.317", "O -0.636 -1.427 -1.804", "O 0.630 -2.068 -1.559", "O 2.215 1.608 -1.279", "O -0.277 1.267 -2.290", "O -1.996 -2.281 0.316", "H 1.961 0.335 -0.232", "H -0.506 -1.494 3.019", "H -1.471 2.208 2.651", "H -1.985 1.348 0.417", "H -0.177 2.983 0.720", "H -1.203 -1.752 -1.042", "H 1.038 -1.490 -0.858", "H 1.317 1.586 -1.701", "H 2.254 2.451 -0.802", "H -0.436 0.310 -2.105", "H -0.342 1.351 -3.253", "H -1.335 -2.103 1.024", "H -2.105 -3.245 0.304"], "held point 1": ["O -1.271 -1.037 -1.800", "Ge -0.691 -0.153 -0.375", "O -1.152 -1.260 0.970", "F -1.892 1.192 -0.161", "Si 1.523 0.767 -0.480", "O -3.679 -2.113 -0.897", "O -3.440 -2.649 0.421", "O -4.560 0.332 -0.263", "O 4.578 0.475 1.817", "O 4.689 1.915 -0.571", "H -2.119 -1.504 -1.593", "H -0.979 -0.907 1.859", "H 2.424 -0.387 -0.668", "H 1.521 1.693 -1.631", "H 1.725 1.453 0.812", "H -4.111 -1.231 -0.703", "H -2.603 -2.191 0.696", "H -3.689 0.777 -0.239", "H -5.062 0.795 -0.951", "H 3.837 0.794 2.357", "H 5.356 0.574 2.389", "H 4.690 1.399 0.267", "H 4.905 1.267 -1.257"], "intermediate 1": ["O -1.187 -1.206 -1.706", "Ge -0.548 -0.198 -0.342", "O -1.220 -1.225 1.042", "F -1.865 1.130 -0.300", "Si 1.857 0.798 -0.348", "O -3.733 -2.106 -0.784", "O -3.551 -2.455 0.604", "O -4.483 0.447 -0.492", "O 5.260 0.818 1.538", "O 3.629 1.624 -0.312", "H -2.060 -1.599 -1.476", "H -1.032 -0.857 1.920", "H 2.391 -0.546 -0.636", "H 1.477 1.680 -1.466", "H 1.665 1.212 1.052", "H -4.123 -1.187 -0.729", "H -2.679 -2.017 0.827", "H -3.565 0.793 -0.444", "H -4.874 0.866 -1.273", "H 5.215 -0.144 1.667", "H 5.027 1.196 2.401", "H 4.277 1.304 0.406", "H 4.123 1.671 -1.149"], "saddle 1": ["O -1.917 -2.361 0.062", "Ge -1.363 -1.742 -1.633", "O -3.109 -1.262 -2.051", "F -1.400 -3.426 -2.451", "Si 0.907 0.075 -1.492", "O -1.865 0.756 1.003", "O -2.531 -0.335 1.673", "O 0.546 0.876 2.384", "O 2.543 2.070 1.062", "O 2.273 1.187 -1.176", "H -1.184 -2.807 0.515", "H -3.117 -0.630 -2.787", "H 1.012 -0.642 -0.213", "H 1.390 -0.594 -2.710", "H -0.202 1.028 -1.666", "H -1.003 0.810 1.482", "H -2.319 -1.114 1.075", "H 0.805 -0.047 2.549", "H 0.373 1.246 3.265", "H 3.393 1.790 1.442", "H 1.828 1.649 1.623", "H 2.511 1.854 -1.843", "H 2.430 1.621 -0.110"], "intermediate 2": ["O -1.378 0.682 1.323", "Ge -1.883 -1.099 1.740", "O -1.554 -1.549 -0.124", "F -0.095 -1.582 2.278", "Si 2.706 0.787 1.451", "O -2.810 0.441 -1.488", "O -1.892 1.488 -1.098", "O 1.978 -0.653 1.048", "O 0.716 -1.214 -1.166", "O 0.384 0.966 -2.443", "H 1.219 -0.990 1.602", "H -1.892 -2.437 -0.325", "H 3.756 1.009 0.432", "H 1.730 1.903 1.428", "H 3.311 0.697 2.803", "H -1.633 1.290 2.035", "H -2.382 -0.376 -1.111", "H -1.701 1.275 -0.124", "H 1.311 -0.987 -0.383", "H -0.229 -1.385 -0.742", "H 0.626 -0.357 -1.734", "H -0.471 1.240 -2.016", "H 0.184 0.850 -3.385"], "saddle 2": ["O -0.978 0.541 1.486", "Ge -1.705 -1.172 1.797", "O -1.498 -1.507 -0.167", "F 0.011 -1.929 2.167", "Si 2.280 0.917 1.317", "O -2.671 0.811 -1.163", "O -1.529 1.627 -0.821", "O 2.013 -0.697 1.017", "O 0.670 -1.363 -1.234", "O 0.409 0.882 -2.589", "H 1.284 -1.143 1.522", "H -1.925 -2.340 -0.431", "H 3.739 1.133 1.157", "H 1.570 1.773 0.339", "H 1.871 1.270 2.696", "H -1.101 1.119 2.256", "H -2.343 -0.105 -0.982", "H -1.289 1.300 0.107", "H 1.298 -1.132 -0.500", "H -0.419 -1.455 -0.694", "H 0.621 -0.546 -1.820", "H -0.306 1.235 -2.000", "H -0.002 0.779 -3.461"], "intermediate 3": ["O -0.300 0.106 1.781", "Ge 1.293 1.425 1.794", "O 0.499 2.467 0.446", "F 2.154 0.388 0.469", "Si -1.223 2.437 -2.933", "O -0.565 -0.858 -0.732", "O 0.765 -1.354 -0.977", "O -0.437 1.535 -1.791", "O 0.885 -3.499 0.837", "O 0.232 -2.101 3.084", "H -0.129 -0.720 2.343", "H -0.090 1.960 -0.942", "H -1.623 1.501 -4.008", "H -2.428 3.093 -2.364", "H -0.328 3.487 -3.485", "H -0.540 -2.501 3.513", "H -0.592 -0.006 -1.263", "H 1.340 -0.723 -0.467", "H 0.826 -2.808 0.139", "H 0.243 -4.176 0.575", "H 0.094 3.276 0.798", "H 0.443 -2.691 2.313", "H -0.520 -0.237 0.871"], "saddle 3": ["O -1.854 -0.577 -3.289", "Ge -2.353 -0.966 -1.556", "O -1.777 0.859 -0.974", "F -4.092 -0.349 -1.697", "Si 2.762 0.708 1.832", "O 0.630 -2.202 0.767", "O -0.742 -1.863 -0.152", "O 1.396 0.296 0.979", "O -1.244 1.025 1.594", "O 0.740 1.301 -1.517", "H 1.146 -0.680 0.903", "H -0.832 1.052 -1.291", "H 2.671 0.223 3.231", "H 3.973 0.130 1.197", "H 2.835 2.186 1.809", "H -1.376 -1.326 -3.681", "H 0.190 -2.396 1.614", "H -0.944 -2.790 -0.392", "H -1.705 0.950 0.029", "H -1.310 1.915 1.973", "H -0.280 0.858 1.488", "H 1.079 0.937 -0.665", "H 1.086 0.710 -2.203"], "the products' complex": ["O 1.837 0.515 0.547", "Ge 1.310 -1.142 0.807", "O -0.104 -1.382 1.810", "F 2.598 -2.002 1.640", "Si 0.142 -2.427 -1.886", "O 1.243 -1.948 -0.747", "O -1.820 0.873 -1.169", "O -1.696 0.745 1.508", "O 0.758 1.493 -1.835", "O 0.548 2.195 2.132", "H 1.231 1.151 -1.042", "H -0.754 -0.626 1.734", "H 0.146 -1.461 -3.009", "H 0.556 -3.762 -2.375", "H -1.214 -2.501 -1.293", "H 1.420 1.159 1.199", "H -2.394 1.570 -1.522", "H -2.578 0.780 1.909", "H -1.825 0.829 0.523", "H 1.073 0.943 -2.569", "H -0.905 1.116 -1.462", "H 0.765 2.111 3.073", "H -0.337 1.770 2.029"]}, "run_times": ["search by a learned potential (OrbMol-v2) plus a model of solvation, 4 runs (11 to 23 atoms): 71 to 1,677 s each on 16 vCPUs (AMD EPYC).", "convergence of saddles, with the descents to their ends, by B3LYP-D4 in C-PCM water, in PySCF, 8 runs (23 atoms): 477 to 2,643 s each on 8 vCPUs (AMD EPYC).", "relaxation of the lowest candidates by B3LYP-D4 in C-PCM water, in PySCF, 6 runs (23 atoms): 294 to 1,822 s each on 8 vCPUs (AMD EPYC, Intel Xeon).", "search by a learned potential (OrbMol-v2) plus a model of solvation, 3 runs (23 atoms): 348 to 448 s each on 32 vCPUs (AMD EPYC, Intel Xeon).", "vibrations by B3LYP-D4 in C-PCM water, in PySCF, 9 runs (23 atoms): 513 to 717 s each on 16 vCPUs (AMD EPYC).", "def2-TZVPD single points in PySCF, in four functionals in SMD water, and in ωB97M-V also in C-PCM and a vacuum, 16 runs (3 to 23 atoms): 18 to 1,417 s each on 4 vCPUs (AMD EPYC, Intel Xeon).", "search by a learned potential (OrbMol-v2) plus a model of solvation, 3 runs (3 to 10 atoms): 10 to 65 s each on 4 vCPUs (AMD EPYC).", "relaxation of the lowest candidates by B3LYP-D4 in C-PCM water, in PySCF, 5 runs (3 to 13 atoms): 17 to 158 s each on 4 vCPUs (AMD EPYC, Intel Xeon).", "vibrations by B3LYP-D4 in C-PCM water, in PySCF, 5 runs (3 to 13 atoms): 7 to 219 s each on 4 vCPUs (AMD EPYC, Intel Xeon)."]}